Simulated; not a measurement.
{"formula": "CaLaFeTiO6", "space_group": "Pc", "property": "lattice thermal conductivity", "of": {"temperature_K": 600}, "method": {"name": "the phonons' Boltzmann equation with three-phonon, four-phonon and isotope scattering but none by spins, and wave-like tunnelling between branches, on forces from r²SCAN+U", "program": "The DFT code, phono3py 4.13 and FourPhonon 1.3, with our own scripts for the force constants", "known_error": "In our test of r²SCAN near 300 K on 7 crystals with such strongly damped phonons, it was typically a factor of 1.4 from the measured value, and mostly too low. None of those was a metal or a magnet, or held hydrogen."}, "notes": ["The crystal is taken as perfectly ordered, and any mixing of its elements on one kind of site, as in a solid solution, would usually lower the conductivity, and greatly if their masses differ widely.", "The conductivity is a mean over directions, for the perfect lattice as it is at 0 K, whether or not that survives to this temperature.", "The force constants were fitted to the forces in 70 randomly displaced supercells, with Born charges found by perturbation theory with PBEsol+U, on the crystal as relaxed in that, with a U of 3.5 eV on Fe.", "The forces are those of the antiferromagnetic state that was calculated, at 0 K. Heat that the spins carry is left out, and so is their scattering of phonons. That scattering would lower the lattice's part, above all where the spins are disordered. In our test at 300 K, MnF₂, MnO and MnTe, and NiO and Fe₂O₃ with a U, came out at 0.7 to 1.4 times their measured conductivities, but Cr₂O₃ at 3.4 times.", "The strongest bonds set the cubic forces' share, which says little of a loosely held atom.", "The carriers' medians are weighted by the heat that each mode carries, and that of the free path needn't be the product of the other two. These medians follow whichever modes still carry the heat, so more scattering can raise them.", "Branches are counted from the lowest at each wavevector.", "The phonons' mesh has 315 wavevectors, and a listed mode's share of the heat is that of all its equivalent wavevectors together. The modes nearest Γ also stand for the longer waves that the mesh misses, so their shares, and those of the lowest frequencies, depend on the mesh.", "Tunnelling between branches is in the conductivity, and is left out of the shares of the heat and of the medians.", "The heat capacity and the diffusivity too are the vibrations' alone.", "Wavevectors q are in the reciprocal axes of the conventional cell.", "The remaining notes are on the crystal's structure and ground state.", "In our tests on oxides, the gap in r²SCAN with a U missed measured ones by 0.5 eV on average, and was about as often too wide as too narrow.", "r²SCAN+U can choose the wrong magnetic order, or give one to a crystal that really has none."], "caution": "Some of these results are doubtful; see the notes after them.", "values": {"conductivity_W_per_m_K": 2.2, "conductivity_by_axis_W_per_m_K": {"a": 2.4, "b": 2.1, "c": 2.3}, "principal_conductivities_W_per_m_K": [2.1, 2.3, 2.4], "isotopically_pure_conductivity_W_per_m_K": 2.2, "conductivity_in_100_nm_grains_W_per_m_K": 2.0, "conductivity_by_axis_within_one_100_nm_grain_W_per_m_K": {"a": 2.1, "b": 1.9, "c": 2.0}, "frequency_below_which_heat_is_carried_in_100_nm_grains_cm-1": {"50%": 66, "90%": 324}, "percent_of_heat_by_the_lowest_three_branches_in_100_nm_grains": 65, "lattice_thermal_diffusivity_mm2_per_s": 0.68, "isochoric_heat_capacity_MJ_per_m3_K": 3.31, "heat_carriers": {"median_free_path_nm": 14, "median_speed_km_per_s": 3.4, "median_lifetime_ps": 3.9, "percent_of_heat_capacity_that_carries_half_the_heat": 0.28}, "frequency_below_which_heat_is_carried_cm-1": {"50%": 62, "90%": 291}, "percent_of_heat_by_frequency_cm-1": {"0 to 50": 32, "50 to 100": 41, "100 to 150": 3, "150 to 200": 5, "200 to 250": 5, "250 to 300": 4, "300 to 350": 2, "350 to 400": 2, "over 400": 5}, "percent_of_heat_by_branch": {"1": 25, "2": 25, "3": 21, "4": 1, "5": 2, "6": 1, "7 to 60": 24}, "modes_that_carry_the_most_heat": [{"branch": 3, "at": "q = (1/9, 0, −1/5)", "equivalent_wavevectors": 2, "frequency_cm-1": 59, "speed_km_per_s": 7.1, "lifetime_ps": 8.1, "percent_of_heat": 6.0}, {"branch": 3, "at": "q = (1/9, 0, 0)", "equivalent_wavevectors": 2, "frequency_cm-1": 62, "speed_km_per_s": 7.0, "lifetime_ps": 6.1, "percent_of_heat": 4.5}, {"branch": 1, "at": "q = (0, 0, 1/5)", "equivalent_wavevectors": 2, "frequency_cm-1": 36, "speed_km_per_s": 4.0, "lifetime_ps": 18, "percent_of_heat": 4.4}, {"branch": 2, "at": "q = (0, 1/7, 0)", "equivalent_wavevectors": 2, "frequency_cm-1": 38, "speed_km_per_s": 4.2, "lifetime_ps": 11, "percent_of_heat": 3.6}, {"branch": 3, "at": "q = (0, 0, 1/5)", "equivalent_wavevectors": 2, "frequency_cm-1": 63, "speed_km_per_s": 6.8, "lifetime_ps": 4.5, "percent_of_heat": 3.2}, {"branch": 1, "at": "q = (1/9, 0, −1/5)", "equivalent_wavevectors": 2, "frequency_cm-1": 31, "speed_km_per_s": 3.9, "lifetime_ps": 13, "percent_of_heat": 2.8}, {"branch": 3, "at": "q = (0, 1/7, 0)", "equivalent_wavevectors": 2, "frequency_cm-1": 59, "speed_km_per_s": 5.8, "lifetime_ps": 4.3, "percent_of_heat": 2.6}, {"branch": 2, "at": "q = (0, 0, 1/5)", "equivalent_wavevectors": 2, "frequency_cm-1": 37, "speed_km_per_s": 4.0, "lifetime_ps": 9.9, "percent_of_heat": 2.5}], "heat_capacity_weighted_anharmonic_linewidth_percent_of_frequency": 7.0, "cubic_forces_at_classical_thermal_displacements_percent_of_harmonic": 19, "four_phonon_percent_of_heat_carrying_phonons_scattering": 12, "tunnelling_percent_of_conductivity": 43}, "structure": {"cell": {"a": 5.474, "b": 5.533, "c": 9.497, "beta": 125.18}, "sites": [["Ca", "2a", 0, 0.2071, 0], ["La", "2a", 0.4849, 0.2808, 0.5007], ["Fe", "2a", 0.7397, 0.2508, 0.2497], ["Ti", "2a", 0.2419, 0.2497, 0.7516], ["O", "2a", 0.0672, 0.0318, 0.2889], ["O", "2a", 0.4032, 0.4649, 0.2071], ["O", "2a", 0.4827, 0.0372, 0.7122], ["O", "2a", 0.5682, 0.2658, 0.9963], ["O", "2a", 0.9227, 0.2293, 0.5038], ["O", "2a", 0.9966, 0.456, 0.7921]], "relaxed_in": "r²SCAN+U (U = 2.5 eV on Fe and 1.4 eV on Ti)", "starting_structure": "a calculated one from the Materials Project"}, "ground_state": {"method": "r²SCAN+U", "program": "dft", "energy_above_hull_meV_per_atom": 13, "magnetic_order": "antiferromagnetic"}, "notes_on_the_results": {"notes": ["The direction of the lowest principal value lies along b.", "The conductivity would be 8% higher without four-phonon scattering, and unchanged in the relaxation-time approximation.", "Our own correction for the longest sound waves, which phono3py's mesh samples poorly, gives 12% of the conductivity.", "The grains' walls are taken to scatter every phonon. The conductivity in grains includes 0.97 W/(m K) of tunnelling, which was calculated again with the walls' scattering added to the modes' widths. The values by axis within one grain include tunnelling.", "Tunnelling isn't calculated again for the mean values without four-phonon scattering and with one isotope of each element, but is held at 0.97 W/(m K).", "By the fitted force constants, the lowest optical mode at Γ is 92 cm⁻¹, moving the atoms mostly along b, with 88% of its kinetic energy on La; and the lowest mode of the waves that double the cell, at q = (0, 0, 1/2), is 77 cm⁻¹, with 57% of its kinetic energy on La and 17% on O. A mode can be low because its atoms are heavy, so these shares needn't show which atom is held most loosely.", "At 600 K its phonons are strongly damped. Heat then also shifts their frequencies, which is left out, and can change the value by a third or more.", "A separate calculation of its harmonic spectrum, by frozen waves, found no imaginary mode at its own wavevectors."]}, "run_times": {"this_property": ["Drawing of randomly displaced supercells: 5 s on 4 vCPUs (AMD EPYC).", "r²SCAN+U single point, 74 runs (spin-polarised): from 28 s (120 atoms, 3 k-points) to 5.5 min (200 atoms, 6 k-points) on 16 vCPUs, summing to 1.9 h.", "PBEsol+U single point, 2 runs (40 atoms, spin-polarised): 22 s (24 k-points) and 65 s (96 k-points) on 16 vCPUs (AMD EPYC).", "PBEsol+U relaxation (40 atoms, 24 k-points, spin-polarised, 6 steps): 34 s on 16 vCPUs (AMD EPYC).", "PBEsol+U single point with band energies, 2 runs (40 atoms, 96 k-points, spin-polarised): 92 s (bands at 28 k-points) and 2.4 min (bands at 73 k-points) on 16 vCPUs (AMD EPYC).", "PBEsol+U DFPT permittivity and Born charges with their ground state (40 atoms, 32 k-points, further k-points of its own for the field's response, spin-polarised): 5.2 min on 16 vCPUs (Intel Xeon).", "phono3py and FourPhonon, phonon Boltzmann transport with three-phonon scattering and randomly sampled four-phonon processes, after a fit of force constants to given forces (20 atoms, 315 three-phonon q-points): 13 min on 16 vCPUs (AMD EPYC).", "Together these used 37 vCPU-hours."]}}